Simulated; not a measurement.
{"material": "amorphous SiO₂/largely crystalline HfO₂ with an oxide layer of 75% Ca and 25% Li", "family": "dipole layers between amorphous silica and largely crystalline hafnia", "design": {"dopant": "Ca", "codopant": "Li", "share": 25}, "added_cations_1e14_per_cm2": {"Ca": 5.44, "Li": 1.81}, "method": "Learned potentials made this structure. NEP89 quenched the two films, and PET-MAD relaxed them, and then, with every mass set to 25 u, melted the middle of the stack at 5000 K, held it at 3200 K for 4.5 ps, cooled it to 1400 K in 9 ps and then to 100 K, and relaxed it. r²SCAN at 500 eV (PAW, Γ point, dipole correction) then relaxed it for up to 12 steps, towards 0.12 eV/Å. Atoms tagged 0 stayed where the potentials put them, and those tagged 2 moved as one body. The undoped stacks' and crystalline oxides' values were calculated beforehand in the DFT code, with the same PAW files. A threshold shift is the vacuum step of a blank, which is the same stack with a layer of HfO₂, less this stack's.", "check_against_measurements": "This method missed its check: for six elements, differences between mean shifts were 0.32 V off, where 0.25 was allowed and predicting no change gives 0.44. That supports a large change's direction, and not its size. The other quantities are unchecked. No measured shift was compared for Ca. No measured shift was compared for Li.", "limits": "There is no silicon channel, gate metal or fixed charge, and the layer was put at the interface by hand. The potentials have no explicit long-range electrostatics. PET-MAD's energies favour large dipoles more than r²SCAN's do, so it probably exaggerates differences between layers. The slab's free faces can set its gap. The melt's height is fixed by an assumed volume for each oxide, which the added thickness mostly repeats.", "note": "This is one small glass. Its step scatters from glass to glass by 0.6 to 1.2 V, depending on the layer, so only the mean of many is a prediction. A state's shares are as the DFT code divides it among the atoms, and another division would give other shares.", "zero_of_the_shifts": "The blank only adds HfO₂ to HfO₂, which should shift nothing, yet its vacuum step lies 0.26 ± 0.05 V from that of the stack with no layer, for an unknown cause. So the zero of these shifts is unsure by about that much, and those from the blank were mostly more negative than the measured ones.", "threshold_shift_of_all_cells_V": {"mean": -0.834, "standard_error": 0.082, "cells": 124, "mean_from_the_stack_with_no_layer": -0.563}, "r2SCAN": {"vacuum_step_hafnia_less_silica_eV": -1.163, "slab_gap_eV": 4.186, "highest_filled_state_shares": {"O": 0.95, "Si": 0.04, "Hf": 0.0, "Ca": 0.01, "Li": 0.0}, "lowest_empty_state_shares": {"O": 0.41, "Si": 0.0, "Hf": 0.59, "Ca": 0.0, "Li": 0.0}, "threshold_shift_V": -0.456, "largest_force_left_eV_per_angstrom": 0.266, "dopants": {"Ca": {"effective_coordination_number": 5.11, "oxygen_bond_angstrom": 2.368, "share_of_its_oxygens_on_Si": 0.8, "share_of_its_oxygens_on_Hf": 0.4}, "Li": {"effective_coordination_number": 2.89, "oxygen_bond_angstrom": 2.021, "share_of_its_oxygens_on_Si": 0.71, "share_of_its_oxygens_on_Hf": 0.43}}, "Si_O_Si_bridges": 40, "oxygens_on_one_Si": 16, "O_O_bonds": 0}, "structure_from_the_learned_potentials": {"cell_angstrom": [10.5, 10.5, 29.0], "elements": "O O O O O O Si Si O Si Si O Si Si O O O Si O O O O O Si O Si O O O O O O Si O O Si Si Si O Si O O O O Si O O O Si O O Si Si Si O Si O O O Si O Si O O O Si O O O Si O O O Hf O Hf O O Hf O O O O O Hf Hf O O O O O O Hf O Hf O O O O Hf O O O O O O Hf Hf Hf Hf O O Hf O O O Hf Hf O O O Hf O O O Hf Hf Hf O Hf O O O Hf Hf O O Hf O O O O O Hf O O Ca Ca Ca Ca O O Li Li O O O Ca Ca", "tags": "010010110101110000001111100001100101110110010101000011100010001111111111211221122212122212112112111122211112121122222122212122222121121112112111111111111111111", "positions_angstrom": [[6.141, 8.973, 7.766], [8.42, 7.573, 12.442], [9.391, 1.949, 9.526], [10.166, 5.298, 6.72], [0.821, 7.663, 10.35], [6.963, 2.756, 8.878], [8.352, 3.206, 9.656], [0.938, 9.789, 15.315], [1.742, 6.793, 5.948], [4.747, 8.68, 10.914], [8.683, 5.002, 7.326], [8.996, 0.55, 11.594], [8.272, 6.084, 11.941], [1.649, 2.363, 15.492], [5.403, 3.307, 6.92], [3.148, 7.397, 8.124], [1.824, 9.548, 8.449], [3.17, 6.574, 6.72], [3.683, 3.306, 8.898], [4.172, 9.455, 9.515], [5.49, 9.867, 11.702], [8.291, 3.198, 11.279], [6.683, 1.554, 12.295], [3.007, 4.07, 10.286], [5.535, 7.427, 10.285], [0.199, 6.823, 6.47], [8.494, 9.266, 7.042], [4.538, 7.1, 5.992], [6.724, 8.22, 5.47], [5.022, 8.143, 14.554], [3.411, 6.062, 14.156], [7.877, 6.436, 7.104], [0.592, 8.653, 9.036], [1.769, 5.177, 10.119], [10.077, 9.801, 9.519], [9.04, 0.43, 9.965], [5.444, 9.482, 15.309], [5.488, 0.599, 12.787], [7.638, 0.006, 9.28], [6.657, 4.909, 14.214], [1.784, 3.088, 14.059], [3.407, 5.007, 6.972], [8.854, 4.558, 8.899], [1.101, 6.045, 12.623], [5.357, 8.448, 6.409], [7.046, 5.54, 10.947], [4.016, 9.436, 6.751], [1.551, 8.759, 16.477], [8.147, 7.855, 6.26], [7.968, 3.675, 6.64], [6.979, 1.038, 6.933], [7.304, 10.127, 7.754], [4.503, 7.029, 13.518], [5.574, 5.812, 10.335], [4.085, 1.317, 12.942], [4.506, 4.257, 7.887], [0.11, 7.644, 7.872], [5.345, 5.358, 8.8], [5.997, 0.109, 14.267], [3.329, 9.028, 8.199], [9.567, 7.525, 5.492], [6.842, 2.643, 7.268], [9.667, 5.616, 11.148], [9.034, 2.206, 13.641], [3.97, 7.86, 12.157], [8.238, 1.899, 12.291], [4.308, 4.947, 11.013], [6.983, 5.261, 15.789], [5.811, 6.061, 13.334], [0.756, 6.135, 11.06], [6.786, 9.212, 16.194], [2.56, 2.993, 11.348], [10.369, 3.698, 23.528], [3.438, 9.568, 17.94], [0.134, 7.911, 19.172], [10.367, 10.388, 22.002], [5.118, 9.27, 21.715], [6.823, 5.448, 19.734], [5.084, 6.851, 19.375], [5.117, 6.548, 21.516], [5.118, 4.019, 21.706], [6.865, 3.699, 23.525], [3.287, 2.704, 19.38], [8.617, 9.274, 21.709], [5.235, 1.676, 19.438], [6.867, 5.137, 21.996], [10.37, 6.504, 23.467], [10.365, 1.255, 23.479], [6.957, 2.826, 19.544], [1.616, 9.268, 21.71], [1.636, 5.094, 17.86], [3.401, 5.386, 19.85], [1.616, 7.796, 23.099], [3.402, 0.139, 19.84], [3.514, 4.147, 17.996], [8.618, 4.023, 21.713], [8.624, 8.317, 17.842], [0.781, 9.057, 13.899], [8.596, 5.653, 17.824], [6.867, 9.449, 18.261], [5.125, 1.297, 21.518], [8.617, 6.551, 21.513], [3.364, 8.944, 23.53], [6.87, 0.256, 19.911], [6.92, 7.943, 19.683], [9.989, 10.123, 15.997], [6.841, 4.357, 17.939], [1.617, 2.549, 23.104], [8.7, 6.88, 19.405], [5.117, 7.798, 23.102], [2.852, 2.797, 16.508], [8.443, 3.108, 17.486], [10.369, 5.135, 21.996], [3.368, 6.502, 23.471], [1.622, 6.546, 21.513], [10.366, 8.946, 23.526], [3.367, 10.383, 22.001], [10.294, 9.601, 18.01], [6.866, 6.505, 23.47], [6.868, 8.947, 23.528], [8.618, 1.303, 21.518], [1.611, 1.5, 19.481], [1.619, 4.016, 21.709], [10.289, 5.447, 19.871], [3.368, 3.696, 23.526], [3.368, 5.134, 21.996], [8.616, 7.801, 23.098], [5.119, 2.551, 23.1], [3.37, 1.254, 23.471], [8.692, 1.783, 19.36], [1.613, 1.296, 21.521], [5.013, 5.543, 17.835], [2.996, 7.856, 19.044], [6.868, 10.389, 22.003], [10.194, 4.364, 17.347], [10.333, 0.204, 19.848], [8.558, 0.396, 17.942], [8.618, 2.55, 23.105], [5.127, 8.363, 18.047], [0.044, 2.722, 19.045], [6.872, 1.256, 23.478], [4.088, 10.023, 16.027], [5.216, 0.387, 17.978], [1.579, 6.478, 19.424], [5.897, 3.53, 14.138], [1.673, 0.757, 15.071], [8.656, 1.465, 15.77], [1.99, 1.26, 12.595], [8.33, 7.044, 15.848], [1.475, 6.918, 14.647], [1.619, 0.24, 17.962], [0.198, 2.753, 16.131], [4.546, 1.579, 16.375], [9.756, 8.781, 12.643], [5.255, 3.024, 17.705], [8.119, 5.13, 13.361], [10.271, 5.515, 15.695], [3.885, 3.85, 13.214], [10.284, 4.262, 13.648]]}, "structure_after_r2SCAN": {"cell_angstrom": [10.5, 10.5, 29.0], "elements": "O O O O O O Si Si O Si Si O Si Si O O O Si O O O O O Si O Si O O O O O O Si O O Si Si Si O Si O O O O Si O O O Si O O Si Si Si O Si O O O Si O Si O O O Si O O O Si O O O Hf O Hf O O Hf O O O O O Hf Hf O O O O O O Hf O Hf O O O O Hf O O O O O O Hf Hf Hf Hf O O Hf O O O Hf Hf O O O Hf O O O Hf Hf Hf O Hf O O O Hf Hf O O Hf O O O O O Hf O O Ca Ca Ca Ca O O Li Li O O O Ca Ca", "tags": "010010110101110000001111100001100101110110010101000011100010001111111111211221122212122212112112111122211112121122222122212122222121121112112111111111111111111", "positions_angstrom": [[6.141, 8.973, 7.766], [8.404, 7.591, 12.566], [9.391, 1.949, 9.526], [10.166, 5.298, 6.72], [0.834, 7.71, 10.349], [6.963, 2.756, 8.878], [8.358, 3.21, 9.622], [0.827, 10.188, 15.044], [1.742, 6.793, 5.948], [4.724, 8.753, 10.924], [8.683, 5.002, 7.326], [8.941, 0.567, 11.577], [8.231, 6.141, 11.926], [1.62, 2.716, 15.268], [5.403, 3.307, 6.92], [3.148, 7.397, 8.124], [1.824, 9.548, 8.449], [3.17, 6.574, 6.72], [3.683, 3.306, 8.898], [4.172, 9.455, 9.515], [5.497, 9.977, 11.62], [8.357, 3.297, 11.225], [6.655, 1.739, 12.102], [2.931, 4.116, 10.196], [5.463, 7.457, 10.326], [0.199, 6.823, 6.47], [8.494, 9.266, 7.042], [4.538, 7.1, 5.992], [6.724, 8.22, 5.47], [5.586, 8.206, 14.215], [3.408, 6.554, 14.439], [7.877, 6.436, 7.104], [0.592, 8.653, 9.036], [1.719, 5.246, 9.975], [10.077, 9.801, 9.519], [9.038, 0.432, 9.95], [5.508, 9.613, 15.028], [5.439, 0.798, 12.592], [7.638, 0.006, 9.28], [6.51, 4.963, 14.114], [1.706, 3.306, 13.775], [3.407, 5.007, 6.972], [8.854, 4.558, 8.899], [1.277, 6.08, 12.524], [5.357, 8.448, 6.409], [7.041, 5.645, 10.884], [4.016, 9.436, 6.751], [1.342, 9.146, 16.225], [8.147, 7.855, 6.26], [7.968, 3.675, 6.64], [6.979, 1.038, 6.933], [7.304, 10.127, 7.754], [4.522, 7.194, 13.522], [5.528, 5.848, 10.329], [4.04, 1.523, 12.679], [4.506, 4.257, 7.887], [0.11, 7.644, 7.872], [5.345, 5.358, 8.8], [5.916, 0.375, 14.089], [3.329, 9.028, 8.199], [9.567, 7.525, 5.492], [6.842, 2.643, 7.268], [9.681, 5.716, 11.211], [9.041, 2.338, 13.516], [3.914, 8.02, 12.189], [8.23, 1.987, 12.204], [4.224, 4.99, 10.949], [6.857, 5.571, 15.575], [5.51, 5.917, 13.164], [0.792, 6.181, 11.01], [6.827, 9.53, 15.951], [2.397, 3.073, 11.232], [10.327, 4.26, 23.168], [3.399, 10.021, 17.522], [0.098, 8.424, 18.903], [10.325, 10.95, 21.643], [5.076, 9.832, 21.356], [6.785, 5.968, 19.437], [5.052, 7.351, 19.059], [5.075, 7.11, 21.156], [5.076, 4.58, 21.346], [6.823, 4.261, 23.166], [3.212, 3.248, 18.992], [8.575, 9.835, 21.35], [5.13, 2.13, 19.005], [6.825, 5.699, 21.636], [10.328, 7.066, 23.108], [10.323, 1.817, 23.12], [6.885, 3.31, 19.214], [1.574, 9.83, 21.351], [1.59, 5.616, 17.487], [3.355, 5.921, 19.496], [1.574, 8.358, 22.74], [3.408, 0.696, 19.47], [3.472, 4.689, 17.617], [8.576, 4.585, 21.354], [8.616, 8.805, 17.542], [0.73, 9.488, 13.601], [8.532, 6.14, 17.483], [6.863, 9.922, 17.977], [5.083, 1.859, 21.159], [8.575, 7.112, 21.154], [3.322, 9.506, 23.17], [6.753, 0.774, 19.544], [6.924, 8.443, 19.385], [9.889, 10.585, 15.676], [6.8, 4.837, 17.692], [1.575, 3.111, 22.745], [8.679, 7.382, 19.053], [5.075, 8.359, 22.743], [2.867, 3.286, 16.14], [8.412, 3.579, 17.212], [10.328, 5.697, 21.637], [3.326, 7.064, 23.112], [1.58, 7.107, 21.154], [10.324, 9.507, 23.167], [3.325, 10.944, 21.642], [10.259, 10.07, 17.708], [6.825, 7.067, 23.111], [6.826, 9.508, 23.169], [8.576, 1.865, 21.159], [1.583, 2.005, 19.114], [1.577, 4.578, 21.35], [10.256, 5.944, 19.496], [3.327, 4.258, 23.167], [3.326, 5.696, 21.637], [8.574, 8.362, 22.738], [5.077, 3.113, 22.741], [3.328, 1.816, 23.111], [8.648, 2.313, 19.028], [1.571, 1.858, 21.162], [4.995, 6.071, 17.521], [2.926, 8.37, 18.638], [6.826, 10.95, 21.644], [10.141, 4.844, 17.063], [10.309, 0.73, 19.508], [8.516, 0.876, 17.662], [8.576, 3.112, 22.745], [5.108, 8.925, 17.864], [0.014, 3.238, 18.726], [6.83, 1.818, 23.119], [4.016, 9.801, 15.607], [5.129, 0.904, 17.441], [1.543, 6.991, 19.065], [5.787, 3.551, 14.266], [1.698, 1.09, 14.909], [8.509, 1.864, 15.596], [1.902, 1.343, 12.484], [8.14, 7.44, 15.4], [1.381, 7.278, 14.458], [1.594, 0.72, 17.616], [0.186, 3.172, 15.891], [4.892, 2.515, 15.778], [9.569, 9.086, 12.513], [5.21, 3.552, 17.382], [7.948, 5.122, 13.248], [10.171, 5.891, 15.367], [3.773, 3.989, 13.081], [10.253, 4.454, 13.505]]}, "run_times": ["melt and quench of 2 cells with the learned potential PET-MAD, 64 runs (159 atoms): 1,928 to 5,851 s each on 4 vCPUs (AMD EPYC, Intel Xeon).", "r²SCAN relaxation, 124 runs (159 atoms): 124 to 1,254 s each on 16 vCPUs (AMD EPYC, Intel Xeon).", "HSE06 single point, 4 runs (159 atoms): 362 to 1,818 s each on 16 vCPUs (AMD EPYC, Intel Xeon)."]}